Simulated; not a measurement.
{"film": "amorphous InGaZnO₄ (cooled at 3 K/ps)", "defect": "two H in an oxygen vacancy", "method": "Plane-wave PAW DFT in VASP 6.6.1, with the potentials In_d, Ga_d_GW, Zn, O and H, at 450 eV, in a periodic amorphous cell of about 72 metal atoms, made self-consistent at the one k-point (¼, ¼, ¼). Each run begins with a rough one in PBEsol, which in a charged cell gives a BRMIX warning, as it starts from neutral atoms. Every run is a single point at a structure that r²SCAN relaxed in our DFT code, in a cell that a learned potential had quenched. A defect's structure is a minimum from a search about one site. It needn't be the lowest there, nor its charge the stable one. The cell has one defect for about 100 O, and a uniform background cancels any charge. Its O are matched to the perfect film's by the least movement, which also names any vacant site, and a distance from the defect is from the nearest of that site and its H. r²SCAN and LAK are meta-GGAs, and HSE06 is a screened hybrid. A shift is a core electron's binding energy, as XPS sees it, less its element's mean in the perfect cell. An initial-state shift has no hole, and is that of the depth of r²SCAN's 1s level, for the metals too. A shift with the hole comes from the cost in total energy of taking an electron from one atom's O 1s, In 3d, Ga 2p or Zn 2p shell and out of the cell, while the valence electrons relax, without spin, and the atoms and the other core electrons are held. That cost less the 1s level's depth is set against its mean over eight O, or two atoms of that metal, drawn at random from the perfect cell, and the difference is added to the initial-state shift. A defect's cell is aligned with the perfect one on the levels of the half of the atoms that lie furthest from the defect. The atoms described are any hydroxyl's O, the nearest metal to any H on metal and, where electrons are trapped, the nearby metal or pair of metals whose spheres gain most s electrons in r²SCAN. Beside an H, those must also match the metals that hold the electrons in our DFT code. If that leaves no O or no metal, the most changed one is added, which is that within 4 Å whose 1s level the defect moves most, up or down. In, Ga and Zn count as bonded to O within 2.65, 2.35 and 2.5 Å, and to H within 2.45, 2.2 and 2.25, and H to O within 1.3.", "film's_making": "The film is modelled by 8 cubic, periodic and stoichiometric cells of 168 atoms, with no surface and no hydrogen of their own. A learned potential cooled each from a melt, at 3 K/ps from 1,900 to 700 K, at no pressure. r²SCAN relaxed the cells to zero pressure, though a cube keeps a shear stress of about 1 GPa, and aged them: it put a vacancy (neutral, and +2) or a proton at each O, or a hydride beside each metal atom, relaxed, undid that and relaxed again, and kept any form that was over 0.04 eV lower with no O–O or metal–metal bond. A wider search can still find lower ones. A sputtered or ALD film isn't made so, and its structure may differ.", "known_errors": "An initial-state shift can have the wrong sign beside a defect: in our first 450 or so defects, r²SCAN's hole added 0.4 to 1.0 eV at a hydroxyl, and took 0.3 to 1.0 eV from a metal with trapped electrons, 0.2 ± 0.1 from a hydride's metal and 0.1 ± 0.2 from an O beside a vacancy. Beside a charged defect that was alone, with no free carriers, the shifts would be roughly 0.2 eV higher for each positive charge and lower for each negative one, which can be 100% of them, and that isn't added. The few drawn atoms leave the zero of the shifts with a hole unsure by about 0.04 eV, or 8% of a shift of 0.5 eV. In five defects' cells, a cutoff of 600 eV or four k-points moved r²SCAN's shifts by at most 0.01 eV, or 2% of their mean size. Between gases, such shifts were within about 5% of those of PySCF with all electrons, though each metal had only two or three gases. No larger cell was tried, and no second code has repeated a film.", "lab_check": "Against hydroxyls' measured O 1s shifts in eight crystalline hydroxides and oxyhydroxides, r²SCAN's were 14% (0.16 eV) off on average, mostly too small, which passes our bar of 25%. LAK's and HSE06's were 12% off. In amorphous InGaZnO₄, ZnGa₂O₄ and ZnAl₂O₄, seven separations of O 1s from a metal's line, less the same in that metal's own oxide, were 92% (0.23 eV) off in r²SCAN, which misses that bar, though the sources themselves scatter by 0.1 to 0.3 eV. The shifts of metal–metal bonds in GaSe and InSe had the right sign and were 33% too small, but are too few for a test. No shift at a vacancy or a hydride was checked.", "series": "XPS shifts: pairs of H in oxygen vacancies in amorphous InGaZnO₄ (cooled at 3 K/ps)", "cell": {"name": "cell 6, site 88", "atoms_with_no_defect": "In24 Ga24 Zn24 O96", "side_Å": 12.9, "film's_density_g/cm³": 5.88}, "charge": "+2", "hydrogen_is": "one H on metal and a hydroxyl", "metals_about_the_vacant_site_in_the_perfect_film": "In2Zn2", "atoms_within_4_Å_of_the_defect_or_described_below,_by_their_numbers_in_this_cell,_xyz_in_Å": "the vacant site: -0.11 -0.20 0.07; H 167: 0.00 0.00 0.00; H 168: -0.40 -3.08 0.88; O 163: -0.32 -2.26 1.49; O 124: -0.63 -4.49 0.26; In 10: 1.09 0.48 -1.52; In 4: -0.67 1.70 0.86; Zn 65: 1.52 -1.49 0.79; Ga 31: -0.36 -3.29 3.14; Zn 59: -2.44 -4.49 1.03; Zn 63: -2.07 -1.22 1.21; O 96: 1.41 -2.62 -0.78; O 76: -1.27 0.20 2.29; O 157: 2.63 0.04 -0.01; In 20: -0.28 -3.69 -1.69; O 165: -1.74 -4.44 2.84; O 159: 1.03 2.50 -0.34; O 102: 1.20 -4.27 2.86; O 158: -3.17 -2.69 0.65; In 21: 1.00 -5.54 1.14; O 145: -0.73 0.87 -2.63; O 81: -2.50 1.48 -0.09; O 122: -1.82 -2.19 -1.86; Ga 41: -2.38 1.28 -1.90; O 155: 2.32 -1.72 2.55; Zn 53: 3.16 1.76 0.78; O 97: -0.84 -2.13 4.44; Ga 43: -3.45 -2.81 -1.35; O 164: 2.57 -0.47 -2.78; Zn 64: -0.32 -0.30 3.89; O 134: -0.26 3.21 2.18; O 83: 2.57 -5.29 -0.34; Ga 46: 2.87 -3.68 -1.17; Ga 47: 2.85 -3.42 3.05; O 166: 1.55 2.08 -2.99", "atoms": [{"line": "O 1s of atom 163", "is": "a hydroxyl's O", "neighbours_(and_how_many_O_each_metal_has)": "Ga at 1.95 Å (4 O), Zn at 2.05 Å (4 O), Zn at 2.11 Å (4 O); H at 1.021 Å", "from_the_defect_Å": 1.02, "in_the_perfect_film": "Ga at 1.82 Å (4 O), Zn at 1.98 Å (4 O), Zn at 2.02 Å (5 O), Zn at 2.11 Å (5 O)", "moved_from_there_Å": 0.77, "initial-state_shift_in_r²SCAN_eV": 0.9, "of_which_the_change_from_the_perfect_film_eV": 1.51, "shift_with_the_hole_eV": {"r²SCAN": 1.4, "LAK": 1.5, "HSE06": 1.43}}, {"line": "In 3d of atom 10", "is": "the nearest metal to an H on metal", "neighbours": "O at 2.17, 2.17, 2.20, 2.23 and 2.34 Å; H at 1.93 Å; nearest metal Ga at 3.05 Å", "from_the_defect_Å": 1.93, "in_the_perfect_film": "O at 2.07, 2.20, 2.21, 2.24, 2.25 and 2.30 Å; nearest metal Ga at 3.06 Å", "moved_from_there_Å": 0.05, "initial-state_shift_in_r²SCAN_eV": 0.74, "of_which_the_change_from_the_perfect_film_eV": 0.41, "shift_with_the_hole_eV": {"r²SCAN": 0.57, "LAK": 0.6, "HSE06": 0.57}}], "other_atoms_within_4_Å": {"columns": "the atom (and its neighbours), its distance from the defect in Å, its initial-state shift in r²SCAN, and the change in that from the perfect film, in eV", "rows": ["O 124 (In2Zn) 1.56 0.04 0.44", "In 4 (4 O and 1 H, was 5 O) 2.02 0.63 0.66", "Zn 65 (4 O, was 5 O) 2.20 0.58 1.02", "Ga 31 (4 O) 2.26 0.28 0.50", "Zn 59 (4 O) 2.48 0.01 0.35", "Zn 63 (4 O) 2.49 0.81 0.85", "O 96 (InGaZn) 2.51 -0.05 0.24", "O 76 (InZn3) 2.54 0.55 0.89", "O 157 (In2Zn2) 2.63 0.43 0.35", "In 20 (5 O) 2.65 -0.13 0.08", "O 165 (InGaZn) 2.73 -0.15 0.14", "O 159 (In2GaZn) 2.73 0.38 0.22", "O 102 (InGa2) 2.81 0.68 0.22", "O 158 (Ga2Zn2, was GaZn2) 2.81 0.26 0.48", "In 21 (5 O) 2.84 0.44 0.11", "O 145 (InGa2, was In2Ga) 2.87 0.01 -0.01", "O 81 (In2Ga) 2.90 0.30 0.23", "O 122 (In2Ga) 3.21 -0.10 0.12", "Ga 41 (4 O) 3.30 -0.01 0.08", "O 155 (Ga2Zn) 3.47 0.58 0.48", "Zn 53 (4 O) 3.70 0.40 0.14", "O 97 (GaZn2, was Ga2Zn2) 3.71 0.31 0.28", "Ga 43 (5 O, was 4 O) 3.79 -0.04 0.21", "O 164 (In4) 3.82 0.26 -0.14", "Zn 64 (4 O, was 5 O) 3.83 0.34 0.49", "O 134 (InZn3) 3.89 0.07 0.08", "O 83 (InGaZn) 3.90 0.29 0.10", "Ga 46 (4 O) 3.91 0.05 0.08", "Ga 47 (4 O) 3.92 0.29 0.19", "O 166 (In2Ga2) 3.96 0.56 -0.17"]}, "initial-state_shifts_in_r²SCAN_of_the_cell's_94_O_other_than_a_hydroxyl's": {"mean_change_from_the_perfect_film_of_the_17_within_4_Å_eV": 0.23, "greatest_eV": {"here": 1.05, "at_the_same_sites_in_the_perfect_film": 0.91}, "number_over_+0.8_eV": {"here": 2, "at_the_same_sites_in_the_perfect_film": 2}}, "rough_addition_to_the_shifts_beside_the_defect_if_it_were_alone,_with_no_background_or_free_carriers,_as_a_point_charge_in_the_film's_calculated_static_permittivity_eV": 0.41, "mean_seconds_for_one_hole_on_16_vCPUs,_with_the_last_two_starting_from_r²SCAN's_orbitals": {"the start in PBEsol": 257, "r²SCAN": 434, "LAK": 512, "HSE06": 2538}, "run_times": ["r²SCAN ground state, with core levels and field gradients, in VASP, 2 runs (168 to 169 atoms): 706 to 799 s each on 16 vCPUs (AMD EPYC, Intel Xeon).", "single points with a core hole in r²SCAN, then LAK, then HSE06, in VASP, 2 runs (169 atoms): 3,052 to 4,434 s each on 16 vCPUs (AMD EPYC).", "LAK ground state, with core levels and field gradients, in VASP (169 atoms): 1,005 s on 16 vCPUs (Intel Xeon).", "HSE06 ground state, with core levels and field gradients, in VASP (169 atoms): 3,047 s on 16 vCPUs (AMD EPYC)."]}